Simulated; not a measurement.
{"formula": "CsLa(SO4)2", "space_group": "P2_1/c", "property": "electric field gradients and quadrupole couplings", "method": {"name": "r²SCAN", "program": "dft", "known_error": "In our tests on 74 crystals, 83 quadrupole couplings of various elements lay typically 10% from the measured ones, and within 25% four times in five, though small ones can be far off."}, "notes": ["The gradients are for atoms at rest. Vzz is the tensor's principal value of largest size. A coupling is the size of eQVzz/h, for the isotope's tabulated quadrupole moment Q (Stone, IAEA, INDC(NDS)-0833, 2021). A site's number counts its element's sites in the structure's order.", "The remaining notes are on the crystal's structure and ground state.", "The gap in r²SCAN is typically 20 to 30% too narrow, by our tests."], "caution": "Some of these results are doubtful; see the notes after them.", "structure": {"cell": {"a": 7.975, "b": 5.522, "c": 18.755, "beta": 113.56}, "sites": [["Cs", "4e", 0.0221, 0.2309, 0.3849], ["La", "4e", 0.4944, 0.687, 0.3632], ["S", "4e", 0.2965, 0.2336, 0.2535], ["S", "4e", 0.3483, 0.7566, 0.5213], ["O", "4e", 0.215, 0.0552, 0.7766], ["O", "4e", 0.2222, 0.2113, 0.1679], ["O", "4e", 0.2394, 0.5625, 0.5374], ["O", "4e", 0.264, 0.0095, 0.2886], ["O", "4e", 0.3, 0.7208, 0.9369], ["O", "4e", 0.3112, 0.5083, 0.0506], ["O", "4e", 0.457, 0.1882, 0.9369], ["O", "4e", 0.4981, 0.2185, 0.7809]], "relaxed_in": "r²SCAN", "starting_structure": "a measured one from the Crystallography Open Database"}, "values": {"sites": {"Cs": {"Vzz_1e21_V_per_m2": -4.11, "asymmetry": 0.84, "isotope": "133Cs", "quadrupole_coupling_size_MHz": 0.341, "highest_NQR_line_MHz": 0.067}, "La": {"Vzz_1e21_V_per_m2": -6.18, "asymmetry": 0.65, "Vzz_axis": "at 56° to its shortest bond (to O)", "isotope": "139La", "quadrupole_coupling_size_MHz": 30.8, "highest_NQR_line_MHz": 6.3}, "S1": {"Vzz_1e21_V_per_m2": 1.37, "asymmetry": 0.08, "isotope": "33S", "quadrupole_coupling_size_MHz": 2.3, "highest_NQR_line_MHz": 1.15}, "S2": {"Vzz_1e21_V_per_m2": -0.39, "asymmetry": 0.75, "isotope": "33S", "quadrupole_coupling_size_MHz": 0.648, "highest_NQR_line_MHz": 0.353}, "O1": {"Vzz_1e21_V_per_m2": 12.8, "asymmetry": 0.16, "isotope": "17O", "quadrupole_coupling_size_MHz": 7.91, "highest_NQR_line_MHz": 2.36}, "O2": {"Vzz_1e21_V_per_m2": 12.5, "asymmetry": 0.19, "isotope": "17O", "quadrupole_coupling_size_MHz": 7.77, "highest_NQR_line_MHz": 2.31}, "O3": {"Vzz_1e21_V_per_m2": 12.7, "asymmetry": 0.12, "isotope": "17O", "quadrupole_coupling_size_MHz": 7.86, "highest_NQR_line_MHz": 2.35}, "O4": {"Vzz_1e21_V_per_m2": 13.2, "asymmetry": 0.16, "isotope": "17O", "quadrupole_coupling_size_MHz": 8.18, "highest_NQR_line_MHz": 2.44}, "O5": {"Vzz_1e21_V_per_m2": 13.3, "asymmetry": 0.18, "isotope": "17O", "quadrupole_coupling_size_MHz": 8.22, "highest_NQR_line_MHz": 2.45}, "O6": {"Vzz_1e21_V_per_m2": 13.3, "asymmetry": 0.13, "isotope": "17O", "quadrupole_coupling_size_MHz": 8.23, "highest_NQR_line_MHz": 2.46}, "O7": {"Vzz_1e21_V_per_m2": 12.7, "asymmetry": 0.18, "isotope": "17O", "quadrupole_coupling_size_MHz": 7.88, "highest_NQR_line_MHz": 2.35}, "O8": {"Vzz_1e21_V_per_m2": 12.6, "asymmetry": 0.25, "isotope": "17O", "quadrupole_coupling_size_MHz": 7.8, "highest_NQR_line_MHz": 2.31}}}, "ground_state": {"method": "r²SCAN", "program": "dft", "energy_above_hull_meV_per_atom": 0, "magnetic_order": "none"}, "notes_on_the_results": {"notes": ["Where the asymmetry is near 1, Vzz's sign and axis say little."]}, "run_times": {"this_property": ["r²SCAN single point with electric field gradients (48 atoms, 60 k-points): 30 s on 16 vCPUs (AMD EPYC)."]}}